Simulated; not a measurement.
{"formula": "C3H5ClN4O4", "space_group": "P2_1/c", "property": "electric field gradients and quadrupole couplings", "method": {"name": "r²SCAN+rVV10", "program": "dft", "known_error": "In our tests on 74 crystals, 83 quadrupole couplings of various elements lay typically 10% from the measured ones, and within 25% four times in five, though small ones can be far off."}, "notes": ["The gradients are for atoms at rest. Vzz is the tensor's principal value of largest size. A coupling is the size of eQVzz/h, for the isotope's tabulated quadrupole moment Q (Stone, IAEA, INDC(NDS)-0833, 2021). A site's number counts its element's sites in the structure's order.", "Our tests had no ²H, and no ¹⁴N in a molecule. Where water or a CH₃, NH₃ or NH₄ group turns, a measured coupling is an average, and can be far smaller.", "The remaining notes are on the crystal's structure and ground state.", "In a crystal of molecules, the gap in r²SCAN+rVV10 was typically 35 to 45% narrower than by G₀W₀ in our tests."], "structure": {"cell": {"a": 7.94, "b": 9.543, "c": 10.228, "beta": 114.62}, "sites": [["C", "4e", 0.0876, 0.2458, 0.4859], ["C", "4e", 0.1518, 0.6281, 0.4755], ["C", "4e", 0.2677, 0.1637, 0.555], ["H", "4e", 0.0694, 0.2366, 0.1818], ["H", "4e", 0.0965, 0.684, 0.6915], ["H", "4e", 0.1566, 0.5461, 0.5514], ["H", "4e", 0.1653, 0.5794, 0.3843], ["H", "4e", 0.2688, 0.6992, 0.5292], ["O", "4e", 0.1924, 0.5292, 0.8976], ["O", "4e", 0.393, 0.1182, 0.3848], ["O", "4e", 0.4126, 0.1209, 0.0482], ["O", "4e", 0.4159, 0.7204, 0.8051], ["N", "4e", 0.0234, 0.2018, 0.0777], ["N", "4e", 0.0233, 0.2402, 0.8488], ["N", "4e", 0.287, 0.0748, 0.4334], ["N", "4e", 0.4395, 0.2345, 0.1057], ["Cl", "4e", 0.2862, 0.055, 0.6947]], "relaxed_in": "r²SCAN+rVV10", "starting_structure": "a measured one from the Crystallography Open Database"}, "values": {"sites": {"C1": {"Vzz_1e21_V_per_m2": -1.99, "asymmetry": 0.68}, "C2": {"Vzz_1e21_V_per_m2": 3.15, "asymmetry": 0.09}, "C3": {"Vzz_1e21_V_per_m2": -3.02, "asymmetry": 0.05}, "H1": {"Vzz_1e21_V_per_m2": 2.88, "asymmetry": 0.19, "isotope": "2H", "quadrupole_coupling_size_MHz": 0.199, "highest_NQR_line_MHz": 0.158}, "H2": {"Vzz_1e21_V_per_m2": 3.57, "asymmetry": 0.05, "isotope": "2H", "quadrupole_coupling_size_MHz": 0.247, "highest_NQR_line_MHz": 0.188}, "H3": {"Vzz_1e21_V_per_m2": 2.72, "asymmetry": 0.06, "isotope": "2H", "quadrupole_coupling_size_MHz": 0.188, "highest_NQR_line_MHz": 0.144}, "H4": {"Vzz_1e21_V_per_m2": 2.84, "asymmetry": 0.07, "isotope": "2H", "quadrupole_coupling_size_MHz": 0.196, "highest_NQR_line_MHz": 0.151}, "H5": {"Vzz_1e21_V_per_m2": 2.69, "asymmetry": 0.06, "isotope": "2H", "quadrupole_coupling_size_MHz": 0.186, "highest_NQR_line_MHz": 0.142}, "O1": {"Vzz_1e21_V_per_m2": -21.7, "asymmetry": 0.57, "isotope": "17O", "quadrupole_coupling_size_MHz": 13.4, "highest_NQR_line_MHz": 3.81}, "O2": {"Vzz_1e21_V_per_m2": -22.2, "asymmetry": 0.59, "isotope": "17O", "quadrupole_coupling_size_MHz": 13.7, "highest_NQR_line_MHz": 3.89}, "O3": {"Vzz_1e21_V_per_m2": -22.4, "asymmetry": 0.53, "isotope": "17O", "quadrupole_coupling_size_MHz": 13.9, "highest_NQR_line_MHz": 3.97}, "O4": {"Vzz_1e21_V_per_m2": -21.8, "asymmetry": 0.59, "isotope": "17O", "quadrupole_coupling_size_MHz": 13.5, "highest_NQR_line_MHz": 3.82}, "N1": {"Vzz_1e21_V_per_m2": -7.67, "asymmetry": 0.44, "isotope": "14N", "quadrupole_coupling_size_MHz": 3.79, "highest_NQR_line_MHz": 3.26}, "N2": {"Vzz_1e21_V_per_m2": -5.37, "asymmetry": 0.54, "isotope": "14N", "quadrupole_coupling_size_MHz": 2.65, "highest_NQR_line_MHz": 2.35}, "N3": {"Vzz_1e21_V_per_m2": -1.77, "asymmetry": 0.02, "isotope": "14N", "quadrupole_coupling_size_MHz": 0.877, "highest_NQR_line_MHz": 0.663}, "N4": {"Vzz_1e21_V_per_m2": -1.62, "asymmetry": 0.16, "isotope": "14N", "quadrupole_coupling_size_MHz": 0.801, "highest_NQR_line_MHz": 0.632}, "Cl": {"Vzz_1e21_V_per_m2": 40.7, "asymmetry": 0.07, "Vzz_axis": "towards a neighbouring C", "isotope": "35Cl", "quadrupole_coupling_size_MHz": 80.5, "highest_NQR_line_MHz": 40.3}}}, "ground_state": {"method": "r²SCAN+rVV10", "program": "dft", "energy_above_hull_meV_per_atom": 629, "magnetic_order": "none"}, "notes_on_the_results": {"notes": ["Among the atoms of Cl, Vzz lies along 2 different directions.", "By Löwdin's projections, Cl's p orbital along the axis of Vzz holds 1.20 electrons, and the two across it 1.92 each on average. These counts move charge from anions to cations, so they compare only between sites with like neighbours, and to about 0.03 electron. In our tests such counts followed large changes of a gradient, but not always those of about 10%.", "The remaining notes are on the crystal's structure and ground state.", "Its volume ends 6% smaller than in the measured structure from which it began. The calculation leaves out thermal and zero-point expansion."]}, "run_times": {"this_property": ["r²SCAN+rVV10 single point with electric field gradients (68 atoms, 60 k-points): 19 s on 16 vCPUs (AMD EPYC).", "r²SCAN+rVV10 single point (68 atoms, 60 k-points): 83 s on 16 vCPUs (Intel Xeon).", "Together these used 27 vCPU-minutes."]}}